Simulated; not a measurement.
{"material": "amorphous SiO₂/largely crystalline HfO₂ with an oxide layer of 50% Gd and 50% Zr", "family": "dipole layers between amorphous silica and largely crystalline hafnia", "design": {"dopant": "Gd", "codopant": "Zr", "share": 50}, "added_cations_1e14_per_cm2": {"Gd": 3.63, "Zr": 3.63}, "method": "Learned potentials made this structure. NEP89 quenched the two films, and PET-MAD relaxed them, and then, with every mass set to 25 u, melted the middle of the stack at 5000 K, held it at 3200 K for 4.5 ps, cooled it to 1400 K in 9 ps and then to 100 K, and relaxed it. r²SCAN in VASP at 420 eV (PAW, Γ point, dipole correction) then relaxed it for up to 12 steps, towards 0.12 eV/Å. Atoms tagged 0 stayed where the potentials put them, and those tagged 2 moved as one body. A threshold shift is the vacuum step of a blank, which is the same stack with a layer of HfO₂, less this stack's. The learned potential is poor for open 4f shells, so it melted Y in place of Gd, and only the DFT relaxation tells the two apart. There Gd is trivalent, with its 4f electrons held in the core, so their levels are left out of the gap. Our DFT code has no PAW file of Eu, Gd or Yb with 4f in the core, so VASP calculated these cells. The undoped ones are our DFT code's.", "check_against_measurements": "This method missed its check: for six elements, differences between mean shifts were 0.32 V off, where 0.25 was allowed and predicting no change gives 0.44. That supports a large change's direction, and not its size. The other quantities are unchecked. Measured with Gd alone, in other stacks: about −0.35 V from a cap of unknown dose, though +0.11 V without the gate's silicon overlayer (Caraveo-Frescas et al., Applied Physics Letters, 2012). No measured shift was compared for Zr.", "limits": "There is no silicon channel, gate metal or fixed charge, and the layer was put at the interface by hand. The potentials have no explicit long-range electrostatics. PET-MAD's energies favour large dipoles more than r²SCAN's do, so it probably exaggerates differences between layers. The slab's free faces can set its gap. The melt's height is fixed by an assumed volume for each oxide, which the added thickness mostly repeats.", "note": "This is one small glass. Its step scatters from glass to glass by 0.6 to 1.2 V, depending on the layer, so only the mean of many is a prediction. A state's shares are of its weight inside VASP's PAW spheres, and another division would give other shares.", "zero_of_the_shifts": "The blank only adds HfO₂ to HfO₂, which should shift nothing, yet its vacuum step lies 0.26 ± 0.05 V from that of the stack with no layer, for an unknown cause. So the zero of these shifts is unsure by about that much, and those from the blank were mostly more negative than the measured ones. This layer's mean shift is negative from the blank and positive from the stack with no layer, so the calculation doesn't show which way it moves a threshold.", "threshold_shift_of_all_cells_V": {"mean": -0.202, "standard_error": 0.063, "cells": 128, "mean_from_the_stack_with_no_layer": 0.063}, "r2SCAN": {"vacuum_step_hafnia_less_silica_eV": 0.145, "slab_gap_eV": 3.851, "highest_filled_state_shares": {"Si": 0.0, "O": 0.94, "Hf": 0.06, "Zr": 0.0, "Gd": 0.0}, "lowest_empty_state_shares": {"Si": 0.14, "O": 0.3, "Hf": 0.24, "Zr": 0.17, "Gd": 0.14}, "threshold_shift_V": -1.393, "largest_force_left_eV_per_angstrom": 1.228, "dopants": {"Gd": {"effective_coordination_number": 5.5, "oxygen_bond_angstrom": 2.315, "share_of_its_oxygens_on_Si": 0.47, "share_of_its_oxygens_on_Hf": 0.58}, "Zr": {"effective_coordination_number": 5.54, "oxygen_bond_angstrom": 2.091, "share_of_its_oxygens_on_Si": 0.23, "share_of_its_oxygens_on_Hf": 0.73}}, "Si_O_Si_bridges": 43, "oxygens_on_one_Si": 10, "O_O_bonds": 0}, "structure_from_the_learned_potentials": {"cell_angstrom": [10.5, 10.5, 29.0], "elements": "Si O O O O O O Si O Si O O Si O Si Si O O O O O O O Si O Si Si Si O Si O O Si O Si O O O Si Si O O O O O O Si Si O O O O O O Si Si O O O O O Si Si O O O O Si O Si O Si Hf O O Hf O O Hf Hf Hf O O Hf O O Hf O O O O O O Hf Hf O O Hf O O O O O O O O Hf O O Hf O O Hf Hf O O Hf O O O O O O Hf O Hf O O O Hf O O O Hf Hf Hf Hf O O O O O Hf Hf O O O O O O Zr O O Zr Gd O O Zr O Gd Zr Gd O O Gd O", "tags": "1110101010101110100110010101011000111110100101100001110011010011010000012111122211122211212122121112111211122212212212112221211112122121212122221111111111111111111111", "positions_angstrom": [[8.311, 3.644, 11.521], [0.176, 8.914, 11.63], [4.09, 2.622, 12.326], [4.388, 4.452, 5.979], [2.77, 9.593, 11.278], [7.135, 4.186, 5.912], [4.41, 8.329, 12.856], [8.097, 5.47, 6.287], [9.013, 0.127, 13.285], [2.338, 1.19, 5.723], [6.381, 0.982, 9.73], [5.652, 2.505, 7.356], [5.582, 7.346, 9.536], [6.988, 6.532, 9.802], [7.745, 5.713, 13.662], [0.326, 8.301, 8.348], [1.756, 1.639, 15.266], [5.387, 7.601, 7.956], [7.51, 8.94, 6.89], [5.696, 8.827, 10.149], [7.674, 2.482, 12.498], [2.685, 3.723, 7.691], [7.8, 0.941, 7.48], [0.277, 2.08, 10.534], [9.202, 10.196, 5.334], [8.331, 1.532, 13.754], [0.176, 9.542, 5.666], [1.685, 8.432, 10.966], [9.549, 5.746, 5.586], [3.031, 2.85, 11.175], [7.215, 7.248, 13.367], [5.148, 8.707, 5.694], [6.307, 1.23, 8.128], [0.181, 9.492, 7.28], [3.919, 9.792, 12.448], [7.001, 1.478, 14.694], [9.537, 8.609, 9.335], [4.334, 6.54, 10.187], [7.332, 5.149, 9.023], [5.132, 10.328, 5.951], [8.356, 5.024, 12.333], [1.743, 5.409, 5.751], [5.978, 4.854, 8.193], [2.103, 6.968, 11.508], [0.517, 6.892, 7.558], [3.293, 2.135, 9.696], [3.364, 5.906, 11.344], [0.481, 6.482, 5.984], [0.49, 7.967, 5.198], [2.345, 2.781, 5.266], [3.814, 0.568, 5.406], [7.92, 9.769, 11.048], [1.58, 8.424, 9.355], [9.797, 3.153, 11.181], [2.765, 4.144, 6.121], [6.256, 7.944, 6.626], [7.594, 3.945, 10.091], [4.156, 5.681, 12.723], [8.501, 5.274, 7.862], [2.76, 4.443, 10.899], [6.557, 0.323, 5.288], [7.849, 10.387, 6.219], [6.347, 10.173, 10.728], [10.116, 0.607, 10.456], [1.267, 0.123, 5.094], [0.8, 2.553, 9.112], [5.297, 0.058, 7.576], [2.272, 2.344, 8.436], [1.971, 1.234, 7.307], [5.749, 4.013, 6.802], [7.004, 6.656, 6.007], [9.481, 9.609, 10.621], [10.084, 2.233, 23.471], [4.823, 0.078, 19.661], [5.389, 4.964, 19.617], [0.337, 7.444, 19.069], [2.187, 0.491, 20.267], [3.686, 3.982, 23.898], [2.244, 7.481, 22.376], [4.835, 5.73, 23.464], [6.406, 10.432, 16.273], [9.888, 1.213, 17.155], [4.685, 7.861, 19.444], [10.082, 5.732, 23.48], [6.084, 5.731, 21.879], [6.126, 0.48, 23.845], [1.782, 2.325, 19.492], [2.455, 4.137, 20.22], [8.935, 7.484, 23.906], [3.645, 5.943, 17.884], [8.938, 0.489, 23.906], [4.201, 2.578, 18.822], [8.936, 3.981, 23.901], [4.833, 9.228, 23.47], [3.056, 9.454, 19.183], [0.834, 9.226, 21.894], [6.72, 6.245, 17.514], [8.689, 2.422, 18.432], [9.699, 2.277, 14.33], [0.877, 3.984, 23.844], [2.464, 0.792, 17.791], [3.826, 9.072, 17.345], [7.344, 0.492, 20.232], [3.362, 9.229, 22.082], [9.478, 8.901, 18.918], [9.114, 3.753, 17.025], [3.707, 5.783, 19.85], [8.613, 2.234, 22.082], [0.878, 0.482, 23.844], [7.499, 7.483, 22.373], [8.28, 9.926, 15.889], [3.686, 7.48, 23.897], [10.085, 9.232, 23.482], [7.262, 5.673, 19.295], [8.612, 9.235, 22.095], [3.358, 5.731, 22.081], [9.96, 9.653, 17.166], [0.841, 2.231, 21.889], [9.308, 6.013, 18.74], [6.81, 1.517, 17.851], [0.832, 5.735, 21.893], [3.365, 2.23, 22.088], [6.127, 3.987, 23.845], [5.853, 1.887, 19.708], [3.687, 0.479, 23.901], [6.398, 9.192, 19.788], [0.726, 4.699, 15.52], [5.734, 8.555, 15.439], [1.05, 6.284, 17.498], [7.5, 0.484, 22.378], [2.162, 7.533, 20.102], [8.611, 5.734, 22.092], [6.126, 7.477, 23.84], [0.29, 2.745, 16.045], [7.497, 3.984, 22.373], [2.547, 5.277, 16.362], [4.833, 2.231, 23.477], [1.297, 8.959, 17.949], [6.087, 2.237, 21.894], [7.525, 3.526, 19.741], [0.876, 7.483, 23.854], [6.087, 9.227, 21.888], [2.248, 3.98, 22.372], [2.25, 0.48, 22.374], [6.49, 9.125, 17.817], [3.878, 3.82, 15.629], [8.913, 5.981, 14.723], [3.826, 6.686, 15.508], [6.389, 4.956, 14.164], [7.338, 7.435, 20.254], [5.104, 7.494, 17.218], [1.561, 2.068, 11.602], [10.37, 2.494, 19.403], [9.714, 5.777, 16.658], [2.607, 9.996, 15.86], [4.641, 0.98, 15.8], [3.034, 10.425, 13.64], [3.599, 2.264, 16.973], [1.857, 3.374, 17.471], [8.941, 8.513, 14.424], [5.164, 6.959, 13.969], [5.277, 2.966, 14.06], [5.312, 0.061, 11.952], [0.509, 9.622, 15.095], [0.802, 0.645, 13.509], [9.59, 7.774, 16.394]]}, "structure_after_r2SCAN": {"cell_angstrom": [10.5, 10.5, 29.0], "elements": "Si O O O O O O Si O Si O O Si O Si Si O O O O O O O Si O Si Si Si O Si O O Si O Si O O O Si Si O O O O O O Si Si O O O O O O Si Si O O O O O Si Si O O O O Si O Si O Si Hf O O Hf O O Hf Hf Hf O O Hf O O Hf O O O O O O Hf Hf O O Hf O O O O O O O O Hf O O Hf O O Hf Hf O O Hf O O O O O O Hf O Hf O O O Hf O O O Hf Hf Hf Hf O O O O O Hf Hf O O O O O O Zr O O Zr Gd O O Zr O Gd Zr Gd O O Gd O", "tags": "1110101010101110100110010101011000111110100101100001110011010011010000012111122211122211212122121112111211122212212212112221211112122121212122221111111111111111111111", "positions_angstrom": [[8.366, 3.717, 11.55], [0.249, 8.989, 11.599], [4.114, 2.641, 12.27], [4.388, 4.452, 5.979], [2.838, 9.634, 11.26], [7.135, 4.186, 5.912], [4.483, 8.434, 12.88], [8.097, 5.47, 6.287], [9.055, 0.27, 13.355], [2.338, 1.19, 5.723], [6.419, 1.009, 9.722], [5.652, 2.505, 7.356], [5.6, 7.39, 9.542], [7.006, 6.573, 9.775], [7.812, 5.805, 13.662], [0.326, 8.301, 8.348], [1.898, 1.966, 15.249], [5.387, 7.601, 7.956], [7.51, 8.94, 6.89], [5.751, 8.874, 10.131], [7.711, 2.57, 12.52], [2.685, 3.723, 7.691], [7.8, 0.941, 7.48], [0.288, 2.1, 10.504], [9.202, 10.196, 5.334], [8.415, 1.69, 13.813], [0.176, 9.542, 5.666], [1.733, 8.49, 10.949], [9.549, 5.746, 5.586], [3.044, 2.889, 11.144], [7.215, 7.272, 13.241], [5.148, 8.707, 5.694], [6.307, 1.23, 8.128], [0.181, 9.492, 7.28], [3.976, 9.88, 12.431], [7.082, 1.693, 14.739], [9.553, 8.606, 9.35], [4.366, 6.586, 10.205], [7.332, 5.174, 9.029], [5.132, 10.328, 5.951], [8.503, 5.064, 12.4], [1.743, 5.409, 5.751], [5.978, 4.854, 8.193], [2.135, 7.023, 11.497], [0.517, 6.892, 7.558], [3.307, 2.151, 9.674], [3.379, 5.947, 11.345], [0.481, 6.482, 5.984], [0.49, 7.967, 5.198], [2.345, 2.781, 5.266], [3.814, 0.568, 5.406], [7.968, 9.809, 11.074], [1.6, 8.453, 9.333], [9.809, 3.169, 11.144], [2.765, 4.144, 6.121], [6.256, 7.944, 6.626], [7.599, 4.031, 10.152], [4.157, 5.735, 12.739], [8.501, 5.274, 7.862], [2.787, 4.488, 10.876], [6.557, 0.323, 5.288], [7.849, 10.387, 6.219], [6.405, 10.209, 10.732], [10.123, 0.634, 10.391], [1.267, 0.123, 5.094], [0.799, 2.589, 9.081], [5.297, 0.058, 7.576], [2.272, 2.344, 8.436], [1.971, 1.234, 7.307], [5.749, 4.013, 6.802], [7.004, 6.656, 6.007], [9.523, 9.629, 10.63], [10.5, 2.595, 23.394], [5.174, 0.428, 19.641], [5.673, 5.281, 19.587], [0.652, 7.816, 19.03], [2.563, 0.827, 20.226], [4.102, 4.344, 23.821], [2.66, 7.842, 22.299], [5.251, 6.092, 23.387], [6.591, 10.899, 16.438], [10.126, 1.53, 17.202], [5.007, 8.195, 19.374], [10.498, 6.094, 23.403], [6.5, 6.093, 21.802], [6.542, 0.842, 23.768], [2.055, 2.654, 19.521], [2.776, 4.48, 20.172], [9.351, 7.845, 23.829], [3.888, 6.241, 17.835], [9.354, 0.851, 23.829], [4.444, 2.921, 18.817], [9.352, 4.343, 23.824], [5.249, 9.589, 23.393], [3.378, 9.803, 19.124], [1.25, 9.587, 21.817], [7.0, 6.558, 17.548], [8.983, 2.691, 18.523], [9.763, 2.473, 14.382], [1.293, 4.346, 23.767], [2.703, 1.158, 17.8], [4.302, 9.561, 17.305], [7.711, 0.896, 20.122], [3.778, 9.591, 22.005], [9.827, 9.247, 18.875], [9.333, 4.046, 17.109], [3.996, 6.12, 19.786], [9.029, 2.595, 22.005], [1.294, 0.844, 23.767], [7.915, 7.844, 22.296], [8.406, 10.322, 15.965], [4.102, 7.842, 23.82], [10.501, 9.593, 23.404], [7.549, 6.015, 19.343], [9.028, 9.596, 22.018], [3.774, 6.092, 22.004], [10.152, 9.955, 17.039], [1.257, 2.593, 21.812], [9.585, 6.372, 18.759], [6.984, 1.887, 17.832], [1.248, 6.097, 21.816], [3.781, 2.591, 22.011], [6.543, 4.349, 23.768], [6.083, 2.253, 19.71], [4.103, 0.84, 23.824], [6.771, 9.559, 19.736], [0.863, 5.017, 15.531], [6.208, 8.687, 15.366], [1.247, 6.672, 17.434], [7.916, 0.845, 22.301], [2.513, 7.888, 20.037], [9.027, 6.095, 22.014], [6.542, 7.839, 23.763], [0.44, 3.065, 16.039], [7.913, 4.345, 22.296], [2.688, 5.631, 16.358], [5.249, 2.592, 23.4], [1.647, 9.292, 17.895], [6.503, 2.599, 21.817], [7.865, 3.912, 19.778], [1.292, 7.844, 23.777], [6.503, 9.588, 21.81], [2.664, 4.342, 22.295], [2.666, 0.841, 22.296], [6.814, 9.414, 17.792], [3.974, 4.172, 15.583], [8.861, 6.18, 14.808], [3.976, 7.064, 15.524], [6.452, 5.04, 14.14], [7.685, 7.817, 20.207], [5.415, 7.804, 17.204], [1.576, 2.116, 11.556], [10.647, 2.796, 19.445], [9.859, 6.096, 16.691], [2.844, 10.325, 15.895], [4.798, 1.386, 15.775], [3.152, 10.608, 13.607], [3.76, 2.661, 16.976], [2.02, 3.718, 17.474], [8.579, 8.635, 14.544], [5.216, 6.997, 13.921], [5.279, 3.072, 14.028], [5.383, 0.12, 11.944], [0.741, 9.956, 15.255], [0.865, 0.824, 13.587], [9.657, 8.074, 16.365]]}, "run_times": ["melt and quench of 2 cells with the learned potential PET-MAD, 64 runs (166 atoms): 2,068 to 4,930 s each on 4 vCPUs (AMD EPYC, Intel Xeon).", "r²SCAN relaxation in VASP, 128 runs (166 atoms): 1,004 to 11,550 s each on 16 vCPUs (AMD EPYC, Intel Xeon).", "HSE06 single point in VASP, 4 runs (166 atoms): 1,607 to 2,056 s each on 16 vCPUs (AMD EPYC, Intel Xeon)."]}